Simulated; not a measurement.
{"title": "Co-reactant's ligand exchange, on α-cristobalite SiO₂(101) with 4.9 single silanols per nm²: first Mn(iPr-amd)₂ binds at O–H and loses iPr-amd as HiPr-amd; and in this step HCOOH replaces the grafted group's iPr-amd with O₂CH, releasing HiPr-amd", "sort": "co-reactant's ligand exchange", "process": "Steps of this sort occur in a co-reactant's half-cycle of atomic layer deposition. These molecules and this surface are one of many combinations that were calculated for comparison, and need not be a working process.", "equation": "O–Mn(iPr-amd)* + HCOOH → O–Mn(O₂CH)* + HiPr-amd", "notation": "A star marks what is bound to the surface. The atoms before a grafted atom count the surface's hydrogens that its ligands have taken, and it may be bonded to more. iPr-amd is N,N'-diisopropylacetamidinato.", "surface": "α-cristobalite SiO₂(101) with 4.9 single silanols per nm², carrying the product of O–H* + Mn(iPr-amd)₂ → O–Mn(iPr-amd)* + HiPr-amd. Its Mn atom is bonded to one O and one OH of the face's own", "molecules": ["Mn(iPr-amd)₂, bis(N,N'-diisopropylacetamidinato)manganese", "HCOOH, formic acid", "HiPr-amd, N,N'-diisopropylacetamidine"], "series": [{"series": "on α-cristobalite SiO₂(101) with 4.9 single silanols per nm²: first M(iPr-amd)₂ binds at O–H and loses iPr-amd as HiPr-amd; and in this step HCOOH replaces the grafted group's iPr-amd with O₂CH, releasing HiPr-amd", "what_changes": "the central atom M", "here": "Mn"}, {"series": "on α-cristobalite SiO₂(101) with 4.9 single silanols per nm²: first MnL₂ binds at O–H and loses L as HL; and in this step HCOOH replaces the grafted group's L with O₂CH, releasing HL", "what_changes": "the ligand L", "here": "iPr-amd"}, {"series": "on α-cristobalite SiO₂(101) with 4.9 single silanols per nm²: first Mn(iPr-amd)₂ binds at O–H and loses iPr-amd as HiPr-amd; and in this step HY replaces the grafted group's iPr-amd with Y, releasing HiPr-amd", "what_changes": "the molecule HY", "here": "HCOOH"}], "method": {"slab": "The slab was cut from the bulk crystal, with two sheets of tetrahedra. Its lowest layers are held at the bulk's places, and their cut bonds are capped with H. Its top was annealed with the learned potential PET-MAD-S 1.6, and r²SCAN+rVV10 then chose among several forms. The cell has r²SCAN+rVV10's own lattice constants. For this record DFT relaxed all but the 40 held atoms of the slab's 139 (MnSi₃₂C₈H₃₂N₂O₆₄), in a periodic cell of 12.86 by 12.86 Å at 99° (1.63 nm²) that is 27.5 Å high.", "dft": "Plane-wave PAW DFT in our DFT code, with a cutoff of 540 eV (around which the plane waves fade out), the Γ point alone, Gaussian smearing of 0.01 eV and a dipole correction. Each gas is one molecule in a box, at the same cutoff. Structures were converged on r²SCAN+rVV10's own forces, to 0.03 eV/Å unless a doubt says otherwise, by our optimiser, in which a learned potential only chooses the next point. Each energy is then a single point with a search for lower electronic states, magnetic ones included. The values in HSE06-D3(BJ), rev-vdW-DF2, RPBE and ωB97M-V are such single points on r²SCAN+rVV10's structures, and not those methods' own minima or saddles. RPBE has no dispersion term, so can put a state that dispersion binds, as it does a large adsorbed molecule, far too high.", "search": "Paths were searched with the potential PET-MAD (PET-MAD-S 1.6, learned from r²SCAN without spin), with D3(BJ) added. From 4 choices of reacting atoms it relaxed 271 poses with the bonds half made, tried to climb from 30 of them to saddles, and drove the bonds from 20 other starts, and found 25 paths, repeats included. The choices were of these sorts: at the grafted Mn, with the molecule's hydrogen going straight to the iPr-amd; at the grafted Mn, with the acid's other oxygen binding. A second learned potential made 140 further searches for saddles and relaxed 200 poses of the adsorbed gas. 3 of the lowest paths were then tried in DFT. The record gives one that runs downhill from the gas if there is one, and otherwise the lowest, preferring those without side reactions. A lower path, or another reaction altogether, may exist. Any barrier between the gas and the path's start wasn't searched for in DFT.", "zero_point_terms": "They are harmonic, from the vibrations of 16 atoms at and around the reacting bonds, with all the others held. Each is for r²SCAN+rVV10's own states, and needn't suit a method whose value is between others. None is given for a value whose free molecule isn't wholly among those atoms.", "warnings": "The optimiser's points go through the program's interface for dynamics, which can warn of a trajectory's energy whenever the search jumps to an unrelated structure. A real change of electronic state at a given structure shows against its single point, and is then listed as a doubt."}, "known_errors": ["This sort of step missed our check against measurements. Against 4 measured apparent activation energies, of silanes with silica's OH and of water with Al–CH₃, with zero-point terms added, r²SCAN+rVV10 was off by 0.27 eV on average (31% of their mean size), and too low in 2. On the same structures the error was 0.26 eV (30%) in HSE06-D3(BJ), 0.28 eV (33%) in rev-vdW-DF2, 0.48 eV (56%) in RPBE. Of 5 differences over 0.3 eV between those cases, r²SCAN+rVV10 had the right sign in 3, and was off by 0.45 eV (55%) on average. One reference was measured in supercritical CO₂, and one is our slope through two measured rates. No barrier of a metal precursor, or on a nitride, was checked. As a rough test of energies, one molecule's ligand exchanges in r²SCAN+rVV10 released this share of a whole cycle's measured heat, which includes the film's condensation: 72% for Al₂O₃.", "In 97 random steps of this kind, searched with one potential, a second search with twice the tries found a path more than 0.1 eV lower, or one with no barrier, in 16, where barriers averaged 0.9 eV. Three slower ones hadn't ended, and neither search can find a mechanism that wasn't among its routes.", "On our structures, mostly of non-metals, VASP's single points repeated 133 of r²SCAN+rVV10's barriers to 0.008 eV on average (1% of their mean size), and 159 reaction energies to 0.012 eV (1%). A finer k-mesh moved such values by under 0.01 eV on average (under 1%), and by 0.17 eV at most.", "Energies are electronic ones, extrapolated to no smearing, with no zero-point, thermal or entropy terms and no spin–orbit coupling. They hold for this slab and coverage, and the slab's size wasn't varied for this case."], "reacting_bonds": {"site_and_mechanism": "at the grafted Mn, with the acid's other oxygen binding", "bonds_to_form": ["H143–N119", "Mn112–O142"], "bonds_to_break": ["O140–H143"], "bonds_free_to_break_or_stay": ["Mn112–N116", "Mn112–N119"]}, "outcome": "No barrier was found along this path. DFT followed it downhill to the reacted state. It starts 0.06 eV below the reactants apart, with the gas's nearest atom 2.4 Å from one of the surface's. The gas can also stay whole, as the adsorbed complex, and the barrier from that is unknown. The path's largest rise is from the path's end to the products apart.", "values": [{"quantity": "barrier from the path's start to its end", "definition": "No saddle was found, in r²SCAN+rVV10. The other methods didn't test that.", "eV": {"r²SCAN+rVV10": 0.0}}, {"quantity": "largest rise", "definition": "Each method's own largest rise from one state to a later one, between the reactants and the products, among the states that it calculated, but for the adsorbed complex. In r²SCAN+rVV10 it's from the path's end to the products apart.", "eV": {"r²SCAN+rVV10": 1.69, "HSE06-D3(BJ)": 1.65, "rev-vdW-DF2": 1.57, "RPBE": 0.31, "ωB97M-V": 1.66}, "agreement": "The slab's 4 methods with dispersion span 0.12 eV, or 7% of r²SCAN+rVV10's value."}, {"quantity": "adsorption energy", "definition": "The energy of the adsorbed complex less that of the reactants apart. It's negative where the gas binds, before it reacts. Only places near the reacting sites were searched.", "eV": {"r²SCAN+rVV10": -0.78, "HSE06-D3(BJ)": -0.67, "rev-vdW-DF2": -0.6, "RPBE": -0.12, "ωB97M-V": -0.74}, "agreement": "The slab's 4 methods with dispersion agree on the sign, and span 0.18 eV, or 23% of r²SCAN+rVV10's value. RPBE, without dispersion, has the same sign as r²SCAN+rVV10.", "zero_point_term_to_add_eV": {"r²SCAN+rVV10": 0.0}}, {"quantity": "reaction energy", "definition": "The energy of the products apart less that of the reactants apart. It's negative where the step releases energy. The surface after was relaxed from this path's end, and may not be in its lowest form.", "eV": {"r²SCAN+rVV10": -0.07, "HSE06-D3(BJ)": -0.03, "rev-vdW-DF2": -0.07, "RPBE": -0.75, "ωB97M-V": -0.09}, "agreement": "The slab's 4 methods with dispersion agree on the sign, and span 0.06 eV. RPBE, without dispersion, has the same sign as r²SCAN+rVV10."}, {"quantity": "reaction energy to the lowest product found", "definition": "The same equation's energy, to the lowest product of a separate search over sites and conformers, which a learned potential proposed and DFT relaxed. No path to that product was calculated. This case's series take this value. Its route or site, before it relaxed: at the grafted Mn, with the acid's other oxygen binding. In it Mn112 is bonded to O105, O142 and O98; O140 is bonded to C141; O142 is bonded to C141 and Mn112. It's the lower of the two in r²SCAN+rVV10, but in RPBE the product of the plain reaction energy lies lower.", "eV": {"r²SCAN+rVV10": -0.21, "HSE06-D3(BJ)": -0.14, "rev-vdW-DF2": -0.13, "RPBE": -0.65, "ωB97M-V": -0.2}, "agreement": "The slab's 4 methods with dispersion agree on the sign, and span 0.08 eV, or 38% of r²SCAN+rVV10's value. RPBE, without dispersion, has the same sign as r²SCAN+rVV10."}, {"quantity": "reaction energy before anything leaves", "definition": "The energy of the path's end less that of the reactants apart.", "eV": {"r²SCAN+rVV10": -1.76, "HSE06-D3(BJ)": -1.68, "rev-vdW-DF2": -1.63, "RPBE": -1.05, "ωB97M-V": -1.75}, "agreement": "The slab's 4 methods with dispersion agree on the sign, and span 0.13 eV, or 7% of r²SCAN+rVV10's value. RPBE, without dispersion, has the same sign as r²SCAN+rVV10.", "zero_point_term_to_add_eV": {"r²SCAN+rVV10": 0.09}}, {"quantity": "desorption energy of what leaves", "definition": "The energy of the products apart less that of the path's end. It includes the surface's relaxation afterwards, and no barrier to it was searched for.", "eV": {"r²SCAN+rVV10": 1.69, "HSE06-D3(BJ)": 1.65, "rev-vdW-DF2": 1.57, "RPBE": 0.31, "ωB97M-V": 1.66}, "agreement": "The slab's 4 methods with dispersion agree on the sign, and span 0.12 eV, or 7% of r²SCAN+rVV10's value. RPBE, without dispersion, has the same sign as r²SCAN+rVV10."}], "states": {"about": "All of these are r²SCAN+rVV10's, unless a key names another method. An atom's number is its place in the cell, and a bonded neighbour is any atom within about 1.3 times the sum of the covalent radii, which at a saddle can be a mere contact. Energies count from the surface before the step, with any arriving gas far away. Stiff vibrations are the harmonic ones above 1300 cm⁻¹, of the atoms around the reacting bonds alone. Atoms' moments are Hirshfeld's. A slab's gap and edges are those of the whole thin slab at its k-points, surface states and underside included, so they aren't the material's own. Where a molecule has no bound empty level, its LUMO is a state of its box. The dipole is the whole cell's, and is positive where its positive end is on top.", "in_order": [{"state": "the surface before the step", "is": "a minimum", "lengths_Å": {"Mn112–N116": 2.12, "Mn112–N119": 2.11}, "stiff_vibrations_per_cm": [1327, 1339, 1418, 1496, 2941, 2987, 3758], "bonded_neighbours_Å": {"Mn112": "O105 1.93, O98 2.24, N119 2.11, N116 2.12", "N116": "C117 1.35, C114 1.47, Mn112 2.12", "N119": "C117 1.32, C120 1.46, Mn112 2.11"}, "bader_charges_e": {"Mn112": 1.44, "N116": -1.3, "N119": -1.33}, "moments_muB": {"cell": 5.0, "Mn112": 4.6}, "gap_eV": {"r²SCAN+rVV10": 3.19, "HSE06-D3(BJ)": 4.58}, "band_edges_from_the_vacuum_eV": {"r²SCAN+rVV10": {"highest_filled": -4.6, "lowest_empty": -1.41}, "HSE06-D3(BJ)": {"highest_filled": -5.56, "lowest_empty": -0.98}}, "dipole_e_Å": 0.64}, {"state": "the arriving gas", "is": "a molecule of CH₂O₂", "lengths_Å": {"O140–H143": 0.97}, "stiff_vibrations_per_cm": [1303, 1405, 1809, 3031, 3708], "bonded_neighbours_Å": {"O140": "H143 0.97, C141 1.34", "O142": "C141 1.20", "H143": "O140 0.97"}, "bader_charges_e": {"O140": -1.15, "O142": -1.21, "H143": 0.59}, "homo_lumo_gap_eV": {"r²SCAN+rVV10": 6.06, "HSE06-D3(BJ)": 7.47}}, {"state": "the adsorbed complex", "is": "a minimum off the path, the lowest that was found with the gas whole, which may lie at another site", "energy_eV": -0.78, "lengths_Å": {"O140–H143": 1.07, "O142–Mn112": 2.16, "H143–N116": 1.55}, "bonded_neighbours_Å": {"Mn112": "O105 1.96, O142 2.16, O98 2.29, N119 2.20, N116 2.25", "N116": "C117 1.36, C114 1.48, Mn112 2.25", "O140": "H143 1.07, C141 1.29", "O142": "C141 1.23, Mn112 2.16", "H143": "O140 1.07"}, "bader_charges_e": {"Mn112": 1.5, "N116": -1.29, "O140": -1.22, "O142": -1.26, "H143": 0.6, "sum over the atoms from the gas": -0.07}, "moments_muB": {"cell": 5.0, "Mn112": 4.57}, "gap_eV": {"r²SCAN+rVV10": 3.05, "HSE06-D3(BJ)": 4.71}, "dipole_e_Å": 0.66}, {"state": "the path's start", "is": "no minimum, but the point from which DFT's free relaxation began, as the potential's search placed it", "energy_eV": -0.06, "lengths_Å": {"H143–N119": 2.66, "Mn112–O142": 3.62, "O140–H143": 0.97, "Mn112–N116": 2.08, "Mn112–N119": 2.08}}, {"state": "the path's end", "is": "a minimum", "energy_eV": -1.76, "lengths_Å": {"H143–N119": 1.03, "Mn112–O142": 2.05, "O140–H143": 1.82, "Mn112–N116": 2.09, "Mn112–N119": 3.22}, "bonded_neighbours_Å": {"Mn112": "O105 1.93, O142 2.05, O98 2.27, N116 2.09", "N116": "C117 1.32, C114 1.48, Mn112 2.09", "N119": "H143 1.03, C117 1.34, C120 1.47", "O140": "C141 1.23", "O142": "C141 1.29, Mn112 2.05", "H143": "N119 1.03"}, "bader_charges_e": {"Mn112": 1.49, "N116": -1.29, "N119": -1.28, "O140": -1.26, "O142": -1.29, "H143": 0.48}, "moments_muB": {"cell": 5.0, "Mn112": 4.57, "O105": 0.11}, "gap_eV": {"r²SCAN+rVV10": 3.57, "HSE06-D3(BJ)": 5.05}, "dipole_e_Å": 0.54}, {"state": "the surface after the step", "is": "a minimum", "lengths_Å": {"Mn112–O142": 2.18}, "stiff_vibrations_per_cm": [1333, 1386, 1574, 3040, 3659], "bonded_neighbours_Å": {"Mn112": "O105 1.88, O140 2.10, O142 2.18, O98 2.22, C141 2.45", "O140": "C141 1.26, Mn112 2.10", "O142": "C141 1.27, Mn112 2.18"}, "bader_charges_e": {"Mn112": 1.5, "O140": -1.25, "O142": -1.28}, "moments_muB": {"cell": 5.0, "Mn112": 4.63, "O105": 0.11}, "gap_eV": {"r²SCAN+rVV10": 3.81, "HSE06-D3(BJ)": 5.55}, "band_edges_from_the_vacuum_eV": {"r²SCAN+rVV10": {"highest_filled": -5.94, "lowest_empty": -2.13}, "HSE06-D3(BJ)": {"highest_filled": -7.1, "lowest_empty": -1.56}}, "dipole_e_Å": 0.02, "other_bonds_since_the_reactants": "Mn112–O140 formed"}, {"state": "the leaving gas", "is": "a molecule of C₈H₁₈N₂", "lengths_Å": {"H143–N119": 1.01}, "stiff_vibrations_per_cm": [1349, 1365, 1512, 1670, 2944, 3057, 3606], "bonded_neighbours_Å": {"N116": "C117 1.28, C114 1.45", "N119": "H143 1.01, C117 1.37, C120 1.46", "H143": "N119 1.01"}, "bader_charges_e": {"N116": -1.26, "N119": -1.21, "H143": 0.38}, "homo_lumo_gap_eV": {"r²SCAN+rVV10": 4.92, "HSE06-D3(BJ)": 5.2}}]}, "structures": {"about": "Positions in Å of the reacting groups and the atoms that hold them, with the vacuum along +z. The slab is periodic in its plane, so two bonded atoms may be printed a cell apart. The minima and saddles are r²SCAN+rVV10's.", "the path's start": "O98 1.48 11.34 13.83; O105 4.76 11.23 14.10; Mn112 3.26 10.93 15.30; C113 3.60 14.37 16.41; C114 2.73 13.54 17.35; C115 3.39 13.43 18.72; N116 2.54 12.24 16.75; C117 1.70 11.31 17.21; C118 0.63 11.57 18.22; N119 1.91 10.11 16.65; C120 0.98 9.00 16.79; C121 -0.16 9.07 15.77; C122 1.75 7.69 16.62; H123 3.13 14.46 15.43; H124 3.75 15.38 16.81; H125 4.57 13.89 16.29; H126 1.76 14.06 17.46; H127 2.78 12.84 19.42; H128 4.36 12.94 18.62; H129 3.54 14.42 19.17; H130 -0.33 11.18 17.88; H131 0.86 11.07 19.17; H132 0.52 12.63 18.42; H133 0.54 9.00 17.80; H134 -0.89 8.27 15.94; H135 -0.68 10.03 15.82; H136 0.24 8.96 14.76; H137 2.56 7.61 17.35; H138 2.21 7.67 15.62; H139 1.09 6.83 16.70; O140 3.27 9.62 19.89; C141 4.53 9.77 19.45; O142 4.89 9.74 18.31; H143 2.71 9.49 19.11; H144 5.20 9.94 20.31", "the path's end": "O98 1.45 11.31 13.85; O105 4.79 11.54 14.20; Mn112 3.22 11.23 15.27; C113 4.15 14.11 15.89; C114 2.92 13.92 16.76; C115 3.30 13.97 18.24; N116 2.24 12.63 16.47; C117 0.98 12.49 16.86; C118 0.10 13.63 17.29; N119 0.42 11.28 16.87; C120 -1.01 10.98 17.02; C121 -1.66 10.85 15.65; C122 -1.16 9.70 17.84; H123 3.87 14.12 14.83; H124 4.61 15.07 16.12; H125 4.89 13.33 16.04; H126 2.25 14.75 16.52; H127 2.42 13.87 18.88; H128 3.98 13.15 18.48; H129 3.79 14.91 18.48; H130 -0.79 13.66 16.67; H131 -0.23 13.49 18.32; H132 0.60 14.59 17.23; H133 -1.47 11.79 17.57; H134 -2.72 10.60 15.74; H135 -1.57 11.77 15.08; H136 -1.18 10.05 15.08; H137 -0.70 9.81 18.82; H138 -0.68 8.86 17.32; H139 -2.22 9.47 17.97; O140 1.42 8.77 16.08; C141 2.49 8.41 15.62; O142 3.47 9.20 15.32; H143 0.97 10.47 16.57; H144 2.68 7.34 15.41"}, "run_times": ["search for the lowest product with the learned potential PET-MAD and D3(BJ), 2 runs (144 to 167 atoms): 792 to 1,037 s each on 16 vCPUs (AMD EPYC, Intel Xeon).", "first guesses at the step's saddles with the learned potential PET-MAD and D3(BJ), 2 runs (144 to 167 atoms): 639 to 721 s each on 16 vCPUs (AMD EPYC, Intel Xeon).", "relaxations with a learned potential, and not DFT, 3 runs (116 to 144 atoms): 55 to 63 s each on one shared H100.", "checks of the proposed structures with the learned potential PET-MAD and D3(BJ), 3 runs (144 to 167 atoms): 215 to 1,032 s each on 8 vCPUs (AMD EPYC, Intel Xeon).", "r²SCAN+rVV10 relaxation in our DFT code, with the learned potential PET-MAD choosing the steps, 18 runs (112 to 144 atoms): 32 to 1,686 s each on 16 vCPUs (AMD EPYC, Intel Xeon).", "r²SCAN+rVV10 single point in our DFT code, with a search for lower electronic states, 20 runs (112 to 144 atoms): 43 to 368 s each on 16 vCPUs (AMD EPYC, AMD EPYC 9755, Intel Xeon).", "r²SCAN+rVV10 relaxation of a molecule in our DFT code, with the learned potential PET-MAD choosing the steps (55 atoms): 225 s on 16 vCPUs (AMD EPYC).", "r²SCAN+rVV10 single point of a molecule in our DFT code, with a search for lower electronic states (55 atoms): 365 s on 16 vCPUs (Intel Xeon).", "search for the step's paths with the learned potential PET-MAD and D3(BJ) (144 atoms): 12,539 s on 16 vCPUs (AMD EPYC).", "searches for saddles and their ends with a learned potential, and not DFT, 3 runs (144 atoms): 30 to 166 s each on one shared H100.", "turning groups about their bonds, with no energies: 4 s on 4 vCPUs (AMD EPYC).", "r²SCAN+rVV10 relaxation of a molecule in our DFT code, with the learned potential PET-MAD choosing the steps, 3 runs (5 to 28 atoms): 24 to 67 s each on 8 vCPUs (AMD EPYC).", "r²SCAN+rVV10 single point of a molecule in our DFT code, with a search for lower electronic states, 3 runs (5 to 28 atoms): 16 to 71 s each on 8 vCPUs (AMD EPYC, AMD EPYC 9755).", "r²SCAN+rVV10 search for saddles and their ends in our DFT code, with the learned potential PET-MAD choosing the steps (144 atoms): 6,484 s on 16 vCPUs (AMD EPYC).", "rev-vdW-DF2 single point in our DFT code, with a search for lower electronic states, 2 runs (116 to 139 atoms): 83 to 190 s each on 16 vCPUs (AMD EPYC, Intel Xeon).", "RPBE single point in our DFT code, with a search for lower electronic states, 2 runs (116 to 139 atoms): 63 to 131 s each on 16 vCPUs (AMD EPYC).", "HSE06-D3(BJ) single point in our DFT code, with a search for lower electronic states, 2 runs (116 to 139 atoms): 18 to 25 s each on one H100.", "ωB97M-V single point in our DFT code, with a search for lower electronic states, 2 runs (116 to 139 atoms): 38 to 45 s each on one H100.", "rev-vdW-DF2 single point of a molecule in our DFT code, with a search for lower electronic states, 2 runs (5 to 28 atoms): 10 to 43 s each on 8 vCPUs (AMD EPYC, AMD EPYC 9755).", "RPBE single point of a molecule in our DFT code, with a search for lower electronic states, 2 runs (5 to 28 atoms): 7 to 21 s each on 8 vCPUs (AMD EPYC, AMD EPYC 9755).", "HSE06-D3(BJ) single point of a molecule in our DFT code, with a search for lower electronic states (5 atoms): 16 s on 8 vCPUs (AMD EPYC).", "ωB97M-V single point of a molecule in our DFT code, with a search for lower electronic states (5 atoms): 42 s on 8 vCPUs (AMD EPYC).", "HSE06-D3(BJ) single point of a molecule in our DFT code, with a search for lower electronic states (28 atoms): 15 s on one H100.", "ωB97M-V single point of a molecule in our DFT code, with a search for lower electronic states (28 atoms): 21 s on one H100.", "rev-vdW-DF2 single points on 3 structures in our DFT code, with a search for lower electronic states (144 atoms): 442 s on 16 vCPUs (AMD EPYC).", "RPBE single points on 3 structures in our DFT code, with a search for lower electronic states (144 atoms): 188 s on 16 vCPUs (AMD EPYC).", "HSE06-D3(BJ) single points on 3 structures in our DFT code, with a search for lower electronic states (144 atoms): 61 s on one H100.", "ωB97M-V single points on 3 structures in our DFT code, with a search for lower electronic states (144 atoms): 127 s on one H100.", "r²SCAN+rVV10 force constants by finite differences in our DFT code, 4 runs (116 to 144 atoms): 1,057 to 5,616 s each on 16 vCPUs (AMD EPYC, Intel Xeon).", "r²SCAN+rVV10 force constants by finite differences in our DFT code, 2 runs (5 to 28 atoms): 65 to 624 s each on 8 vCPUs (AMD EPYC, AMD EPYC 9755)."]}